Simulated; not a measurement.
{"formula": "Ni2P3O10", "space_group": "P2_1/m", "property": "magnetic ground state among collinear orders", "method": {"name": "r²SCAN+U (U = 2.4 eV on Ni)", "program": "dft", "known_error": "On oxides and halides with a U in our tests, it told rightly whether a magnet has a net moment or is an antiferromagnet in 158 of 184, missed measured ordered moments by 0.3 μB on average, and gave an order to 10 of 11 that really have none. Its competing phases and elements may have used any of our builds. Put on one zero, their energies agreed within 0.13 meV per atom in nine of ten, but about one magnetic run in fifty ended in another state."}, "notes": ["The moments are spins alone, and a site's is that within a sphere whose radius is about 0.4 of its atom's shortest bond.", "A label such as O1 counts that element's sites, in the structure's order.", "In our tests on oxides of divalent Mn or Ni, the gap in r²SCAN with a U was mostly too narrow, by up to 1.8 eV."], "caution": "Some of these results are doubtful; see the notes after them.", "values": {"magnetic_order": "antiferromagnetic", "kind_of_order_is_decided_in_this_method": true, "net_moment_μB_per_formula_unit": 0.0, "site_moments_μB": {"Ni": [1.76, -1.76], "O1": [0.05, -0.05], "O6": [0.05, -0.05], "O7": [0.27, -0.27]}, "list_of_orders": [{"order": "the ground state's order (spins opposed in none of the Ni–Ni pairs at 3.02 Å, none at 3.19 Å, all at 4.64 Å and all at 6.08 Å)", "energy_meV_per_magnetic_atom": -13.1}, {"order": "spins opposed in none of the Ni–Ni pairs at 3.02 Å, none at 3.19 Å, all at 4.64 Å and none at 6.08 Å", "energy_meV_per_magnetic_atom": -12.7}, {"order": "spins opposed in none of the Ni–Ni pairs at 3.02 Å, all at 3.19 Å, all at 4.64 Å and none at 6.08 Å", "energy_meV_per_magnetic_atom": -11.4}, {"order": "spins opposed in none of the Ni–Ni pairs at 3.02 Å, all at 3.19 Å, all at 4.64 Å and all at 6.08 Å", "energy_meV_per_magnetic_atom": -11.0}, {"order": "parallel spins", "energy_meV_per_magnetic_atom": 0}, {"order": "spins opposed in all of the Ni–Ni pairs at 3.02 Å, none at 3.19 Å, none at 4.64 Å and none at 6.08 Å", "energy_meV_per_magnetic_atom": 11.7}]}, "structure": {"cell": {"a": 4.631, "b": 8.304, "c": 8.91, "beta": 98.31}, "sites": [["Ni", "4f", 0.0475, 0.0675, 0.3385], ["P", "2e", 0.3406, 0.25, 0.8132], ["P", "2e", 0.4865, 0.25, 0.1462], ["P", "2e", 0.6081, 0.25, 0.537], ["O", "2e", 0.2959, 0.25, 0.4546], ["O", "2e", 0.5392, 0.25, 0.9749], ["O", "2e", 0.6009, 0.25, 0.7143], ["O", "2e", 0.7924, 0.25, 0.2351], ["O", "4f", 0.1794, 0.0951, 0.7921], ["O", "4f", 0.2287, 0.5959, 0.4927], ["O", "4f", 0.3074, 0.1024, 0.1757]], "relaxed_in": "r²SCAN+U (U = 2.4 eV on Ni)", "starting_structure": "a calculated one from the Materials Project"}, "ground_state": {"method": "r²SCAN+U", "program": "dft", "energy_above_hull_meV_per_atom": 66}, "notes_on_the_results": {"notes": ["By their coarse meshes of k-points, the list's energies can be several meV off.", "Spins are parallel out to 3.18 Å, and opposed in all of the Ni–Ni pairs at 4.63 Å and in all at 4.86 Å. The spins form (1 0 −1) layers 1.8 to 2.5 Å apart, two up and two down.", "This is the lowest state found from 18 collinear starts. The list's distances and energies, per Ni, are from rougher runs with fewer k-points, on the structure relaxed from parallel spins. With the two compared states relaxed and with the full k-points, this state lies 15.0 meV per Ni below parallel spins. The list leaves out further states, from −0.5 up.", "The electrons with a U may settle in several states, and this is the lowest that a search found in this cell."]}}